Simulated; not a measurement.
{"formula": "Au14SnGe", "space_group": "Amm2", "property": "Mössbauer parameters", "of": {"nucleus": "197Au"}, "method": {"name": "r²SCAN", "program": "dft", "known_error": "Those of linear gold(I) were 11 to 38% too small, and those of square-planar gold(III) up to 1.9 mm/s off, most of all where the measured one is near zero."}, "notes": ["Spin–orbit coupling is left out, which can move the gradients at and beside Au and Sn. In our tests it moved some heavy elements' by next to nothing, and Bi's in Bi₂Se₃ by over half."], "caution": "Some of these results are doubtful; see the notes after them.", "structure": {"cell": {"a": 9.589, "b": 5.923, "c": 10.103}, "sites": [["Au", "2a", 0, 0, 0], ["Au", "2a", 0, 0, 0.5003], ["Au", "4c", 0.2479, 0, 0.1676], ["Au", "4c", 0.251, 0, 0.6668], ["Au", "4d", 0, 0.2488, 0.7487], ["Au", "4e", 0.5, 0.2477, 0.2513], ["Au", "8f", 0.2474, 0.2481, 0.4171], ["Sn", "2b", 0.5, 0, 0.9985], ["Ge", "2b", 0.5, 0, 0.5041]], "relaxed_in": "r²SCAN", "starting_structure": "a calculated one from the Alexandria database"}, "values": {"sites": {"Au1": {"isomer_shift_mm_per_s": null, "quadrupole_splitting_mm_per_s": -0.06}, "Au2": {"isomer_shift_mm_per_s": null, "quadrupole_splitting_mm_per_s": 0.05}, "Au3": {"isomer_shift_mm_per_s": null, "quadrupole_splitting_mm_per_s": 0.5, "Vzz_1e21_V_per_m2": 4.37, "asymmetry": 0.73, "Vzz_axis": "towards a neighbouring Sn"}, "Au4": {"isomer_shift_mm_per_s": null, "quadrupole_splitting_mm_per_s": 0.5, "Vzz_1e21_V_per_m2": 4.47, "asymmetry": 0.55, "Vzz_axis": "towards a neighbouring Ge"}, "Au5": {"isomer_shift_mm_per_s": null, "quadrupole_splitting_mm_per_s": -0.14, "Vzz_1e21_V_per_m2": -1.3, "asymmetry": 0.07, "Vzz_axis": "at 21° to its shortest bond (to Au)"}, "Au6": {"isomer_shift_mm_per_s": null, "quadrupole_splitting_mm_per_s": 1.02, "Vzz_1e21_V_per_m2": 8.8, "asymmetry": 0.76, "Vzz_axis": "along c"}, "Au7": {"isomer_shift_mm_per_s": null, "quadrupole_splitting_mm_per_s": 0.6, "Vzz_1e21_V_per_m2": 5.18, "asymmetry": 0.78, "Vzz_axis": "at 52° to its shortest bond (to Au)"}}}, "ground_state": {"method": "r²SCAN", "program": "dft", "energy_above_hull_meV_per_atom": 65, "magnetic_order": "none"}, "notes_on_the_results": {"notes": ["The parameters are for atoms at rest. Velocities are for the γ ray of 77.3 keV. The splitting has the sign of eQVzz, for the ground level's tabulated quadrupole moment Q of +547 mb (Stone, IAEA, INDC(NDS)-0833, 2021). A site's number counts its element's sites in the structure's order.", "At Au1 the isomer shift comes out as −1.12 mm/s.", "At Au1, a coarser mesh of k-points changes the quadrupole splitting by 0.05 mm/s.", "So its gradient, in 10²¹ V/m², isn't given as a value: Vzz = −0.59 along a and η = 0.13.", "At Au2 the isomer shift comes out as −0.99 mm/s.", "At Au2, a coarser mesh of k-points changes the quadrupole splitting by 0.04 mm/s.", "So its gradient, in 10²¹ V/m², isn't given as a value: Vzz = +0.40 along b (towards a neighbouring Au) and η = 0.74.", "At Au3 the isomer shift comes out as −0.89 mm/s.", "At Au3, a coarser mesh of k-points changes the quadrupole splitting by 0.04 mm/s.", "At Au4 the isomer shift comes out as −0.98 mm/s.", "At Au4, a coarser mesh of k-points changes the quadrupole splitting by 0.03 mm/s.", "At Au5 the isomer shift comes out as −0.94 mm/s.", "At Au5, a coarser mesh of k-points changes the quadrupole splitting by 0.02 mm/s.", "At Au6 the isomer shift comes out as +0.34 mm/s.", "At Au6, a coarser mesh of k-points changes the quadrupole splitting by 0.07 mm/s.", "At Au7 the isomer shift comes out as −0.49 mm/s.", "By Löwdin's projections in the DFT code, Au4's d orbitals hold 9.77 electrons, and dxy + dx²−y² − (dxz + dyz)/2 − dz² is +0.02, with z along the axis of Vzz; Au6's d orbitals hold 9.72 electrons, and dxy + dx²−y² − (dxz + dyz)/2 − dz² is +0.05, with z along the axis of Vzz; Au7's d orbitals hold 9.75 electrons, and dxy + dx²−y² − (dxz + dyz)/2 − dz² is +0.03, with z along the axis of Vzz. These counts move charge from anions to cations, so they compare only between sites with like neighbours, and to about 0.03 electron. A positive imbalance makes Vzz more positive, but uneven p orbitals, which aren't counted, often outweigh it.", "The isomer shift is against a source in Pt, from the density at the nucleus by a straight line that is fitted to the measured shifts of 12 sites. It misses those by nearly a fifth of their range, so the shift isn't given as a value."]}, "run_times": {"this_property": ["r²SCAN single point with electric field gradients (16 atoms, 640 k-points): 4.3 min on 4 vCPUs (Intel Xeon).", "r²SCAN single point with electric field gradients on a coarser k-mesh as a check (16 atoms, 336 k-points): 2.8 min on 4 vCPUs (Intel Xeon).", "r²SCAN single point (16 atoms, 864 k-points): 88 s on 16 vCPUs (Intel Xeon).", "Together these used 52 vCPU-minutes."]}}